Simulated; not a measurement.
{"formula": "Y2Pd5Ga5", "space_group": "Pmmm", "property": "electric field gradients and quadrupole couplings", "method": {"name": "r²SCAN", "program": "our DFT code", "known_error": "In our tests on 74 crystals, 83 quadrupole couplings of various elements lay typically 10% from the measured ones, and within 25% four times in five, though small ones can be far off."}, "notes": ["The gradients are for atoms at rest. Vzz is the tensor's principal value of largest size. A coupling is the size of eQVzz/h, for the isotope's tabulated quadrupole moment Q (Stone, IAEA, INDC(NDS)-0833, 2021). A site's number counts its element's sites in the structure's order."], "caution": "Some of these results are doubtful; see the notes after them.", "structure": {"cell": {"a": 4.279, "b": 5.263, "c": 9.256}, "sites": [["Y", "1a", 0, 0, 0], ["Y", "1g", 0, 0.5, 0.5], ["Pd", "1d", 0.5, 0, 0.5], ["Pd", "2q", 0, 0, 0.3119], ["Pd", "2r", 0, 0.5, 0.1636], ["Ga", "1f", 0.5, 0.5, 0], ["Ga", "4v", 0.5, 0.2543, 0.2621]], "relaxed_in": "r²SCAN", "starting_structure": "a calculated one from the Alexandria database"}, "values": {"sites": {"Y1": {"Vzz_1e21_V_per_m2": 10.2, "asymmetry": 0.1}, "Y2": {"Vzz_1e21_V_per_m2": 5.27, "asymmetry": 0.41}, "Pd1": {"Vzz_1e21_V_per_m2": 4.45, "asymmetry": 0.47, "isotope": "105Pd", "quadrupole_coupling_size_MHz": 71.1, "highest_NQR_line_MHz": 20.5}, "Pd2": {"Vzz_1e21_V_per_m2": 4.48, "asymmetry": 0.14, "isotope": "105Pd", "quadrupole_coupling_size_MHz": 71.6, "highest_NQR_line_MHz": 21.4}, "Pd3": {"Vzz_1e21_V_per_m2": -1.63, "asymmetry": 0.35, "isotope": "105Pd", "quadrupole_coupling_size_MHz": 26.1, "highest_NQR_line_MHz": 7.65}, "Ga1": {"Vzz_1e21_V_per_m2": -8.51, "asymmetry": 0.09, "Vzz_axis": "along a", "isotope": "69Ga", "quadrupole_coupling_size_MHz": 35.2, "highest_NQR_line_MHz": 17.6}, "Ga2": {"Vzz_1e21_V_per_m2": -5.82, "asymmetry": 0.75, "Vzz_axis": "along a", "isotope": "69Ga", "quadrupole_coupling_size_MHz": 24.1, "highest_NQR_line_MHz": 13.1}}}, "ground_state": {"method": "r²SCAN", "program": "our DFT code", "energy_above_hull_meV_per_atom": 27, "magnetic_order": "none"}, "notes_on_the_results": {"notes": ["By Löwdin's projections, Ga1's p orbital along the axis of Vzz holds 0.92 electrons, and the two across it 0.71 each on average; Ga2's p orbital along the axis of Vzz holds 0.90 electrons, and the two across it 0.75 each on average. These counts move charge from anions to cations, so they compare only between sites with like neighbours, and to about 0.03 electron. In our tests such counts followed large changes of a gradient, but not always those of about 10%.", "The gradient at Pd1, Pd2 and Pd3 is what is left of large parts that cancel. In our repeats of gradients over 0.3 × 10²¹ V/m² that passed our other checks, our DFT code's and VASP's sizes differed by over a quarter at 3 of 36 sites of Pd and 12 of 55 of Pt.", "At Y1, Y2, Pd1, Pd2 and Pd3, a coarser mesh of k-points may change the gradient by up to a quarter, or by 0.04 × 10²¹ V/m² where it is small."]}, "run_times": {"this_property": ["Our DFT code, r²SCAN single point with electric field gradients, 2 runs (12 atoms): 11 s (432 k-points) and 18 s (880 k-points) on 16 vCPUs (AMD EPYC).", "Our DFT code, r²SCAN single point (12 atoms, 432 k-points): 17 s on 16 vCPUs (AMD EPYC).", "Together these used 12 vCPU-minutes."]}}